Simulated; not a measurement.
{"formula": "Zr2Zn2GaAl", "space_group": "P-6m2", "property": "optical response and colour of a metal", "method": {"name": "r²SCAN", "program": "dft", "known_error": "In our tests on 21 metals, its reflectance near 633 nm missed the measured one by 4 percentage points in the median, but by 19 to 28 in copper, TiN and AuAl₂, and in an earlier test by 38 in VN."}, "notes": ["The spectrum is that of independent particles, without local fields or spin–orbit coupling. The free electrons' damping isn't calculated, but taken as 0.1 eV. The transitions between bands are smeared by 0.1 eV, and their lifetimes, which would smooth peaks and dips, are left out.", "A reflectance is a flat surface's at normal incidence, and the colour is that of its mirror reflection in daylight. They and ε are means over polarisations. The film is free-standing and has that mean ε, and the sunlight is AM1.5G. The sphere is far smaller than the wavelength, and a value for a range is a mean over photon energy. The dip is the lowest clear local minimum from 390 to 750 nm, and its place is only rough.", "The lowest plasmon is taken as the first energy at which ε₁ rises through zero with an ε₂ under 2, or under 5 if that zero is sharp. The strongest peak of energy loss can lie far higher. Over 8 eV ε₁ often grazes zero, so the plasmon can be many eV wide, and another zero could have counted. Its energy hasn't been tested against measurement."], "values": {"unscreened_plasma_energy_of_free_electrons_eV": 3.97, "least_unscreened_plasma_energy_over_polarisations_eV": 2.91, "polarisation_of_plasmon_and_onset": "along c", "lowest_plasmon_eV": 15.94, "interband_onset_eV": null, "reflectance_percent": {"450 nm": 43, "550 nm": 47, "633 nm": 51, "650 nm": 51}, "permittivity_at_633_nm": {"ε1": 4.1, "ε2": 20}, "dip_in_reflectance": {"wavelength_nm": 440, "reflectance_percent": 43}, "interband_ε2": {"0.5 eV": 16, "0.75 eV": 18, "1 eV": 22, "1.25 eV": 22, "1.5 eV": 20, "2 eV": 19, "3 eV": 14, "5 eV": 13}, "colour_CIELAB": {"L*": 75, "a*": 2, "b*": 5, "C*": 5}, "sunlight_absorbed_by_an_opaque_piece_percent": 49, "daylight_through_a_10_nm_film_percent": 27, "width_of_hyperbolic_range_eV": 0.0, "absorption_of_a_small_sphere_in_water_um2_per_um3": {"400 to 700 nm": 13, "700 to 1350 nm": 5.2}, "mean_interband_ε2_from_800_to_2500_nm": 20}, "structure": {"cell": {"a": 4.29, "c": 6.493}, "sites": [["Zr", "2g", 0, 0, 0.25], ["Zn", "1c", "1/3", "2/3", 0], ["Zn", "1f", "2/3", "1/3", 0.5], ["Ga", "1d", "1/3", "2/3", 0.5], ["Al", "1e", "2/3", "1/3", 0]], "relaxed_in": "r²SCAN", "starting_structure": "a calculated one from the Open Quantum Materials Database"}, "ground_state": {"method": "r²SCAN", "program": "dft", "energy_above_hull_meV_per_atom": 12, "magnetic_order": "none"}, "notes_on_the_results": {"notes": ["The free electrons' plasma energy is 3.97 eV (2.9 across c and 5.5 along c). The plasmon is given for light polarised along c, where the crystal conducts best. That polarisation's ε₁ first rises through zero at 1.08 eV, but with an ε₂ of 20 that is too damped to count as a plasmon. The lowest zero that is sharp, or has little loss, is the plasmon at 15.94 eV.", "Up to 8 eV, the mean ε₂ of the transitions between bands has local peaks of 22 at 1.2 eV and 18 at 4.1 eV. For light polarised along c, the ε₂ of the transitions between bands is already over 1 at 0.3 eV, the lowest energy that is looked at, so no onset is given. A clear window, in which it stays under 1 just above the plasmon, is looked for only where the plasmon lies under 5 eV.", "At 633 nm, by axis, ε is 7.1 + 19i across c and −1.7 + 21i along c. Depending on the polarisation, it reflects 48% across c and 56% along c, a contrast of 8 points.", "The absorption of a small sphere of it in water has no strong, clear peak between 0.5 and 5 eV, but rises to 42 μm² per μm³ by 5 eV. The sphere's plasmon needs ε₁ near −3.5 and a small ε₂.", "From 0.50 eV to 1.08 eV, ε₁ is negative for one polarisation and positive for another, and that is the widest of several such stretches. But to count as hyperbolic it has to be larger in size than ε₂ in both, and no such range is 0.05 eV wide. Within that stretch it comes nearest at 0.83 eV, where ε is 15 + 25i across c and −14 + 17i along c."]}, "run_times": {"this_property": ["r²SCAN single point with independent-particle optics (6 atoms, 700 k-points, 75 bands, k·p interpolation between the k-points): 42 s on 4 vCPUs (AMD EPYC)."]}}